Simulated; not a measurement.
{"material": "ZrO2 with Ti on 12.5% of the cation sites, as a (111) film at 0% biaxial strain", "wanted": "its permittivity, stiffness and piezoelectric constants", "series": ["ZrO2 with n Ti on cation sites, in a cell of 32 formula units, as a (111) film at 0% strain: the number n changes", "Fluorite oxides with 4 Ti on cation sites, in a cell of 32 formula units, as a (111) film at 0% strain: the host changes", "ZrO2 with 4 X on cation sites, in a cell of 32 formula units, as a (111) film at 0% strain: the element X changes", "ZrO2 with 4 Ti on cation sites, in a cell of 32 formula units, as a (111) film: the strain changes"], "method": "Plane-wave PAW DFT in our DFT code, at 0 K, in a neutral periodic cell of 32 formula units, Zr28Ti4O64, with a smooth cutoff centred at 570 eV (510 in HSE06). Structures were searched with the learned potential PET-MAD, and relaxed on the forces of r²SCAN+rVV10. The cations are in one fixed quasi-random arrangement. The search for the tetragonal phase leans against forms in which Hf and Zr lose their eighth bond, so such a form can lie lower. The film is a bulk cell with no surfaces, whose plane is held at this strain from the same composition's stress-free polar phase (positive is tensile). It can stretch and shear out of that plane. The other phases are clamped to that plane, each in the lowest of the orientations that fit it best. One that wasn't found may last in an orientation that fits less well. Values in r²SCAN, PBEsol and LDA are each relaxed again in that functional, on its own lattice. Gaps are between the last filled and the first empty level on four k-points that include Γ, after a search for lower electronic states, and HSE06's are on the r²SCAN+rVV10 structures. Optical permittivities and Born charges are by perturbation theory, on k-points that our DFT code refines. The ions' harmonic response, the stiffness and the Berry phases are by finite differences on the k-point (¼, ¼, ¼).", "definitions": "Permittivities are relative and at fixed strain, stiffnesses are at fixed field, and piezoelectric constants are the proper ones. All are those of one domain, with no part from moving walls, hopping defects or a change of phase. Axes 1, 2 and 3 are x, y and z, which lie along or near each cell's a, b and c. In the polar phase a is the long axis, and c points along the polarisation as counted from the fluorite structure. The tetragonal phase has a cell like the fluorite's, and its fourfold axis is that of its largest shift, which is usually a. d33f is along the normal of the film, with the plane across it clamped. A mean is a third of the trace. Stiffnesses are the slopes of the stress in the strained state, and C13 is that of σ3. The effective polar frequency is that at which one vibration with all the Born charges' strength would give the ions' part of the permittivity. The shifts are means along axis 3, for a field or a strain along it, and linearity is tested only there. Coordinations are Hoppe's effective ones.", "known_errors": ["Mean errors of r²SCAN+rVV10 against measurements at room temperature, with marks that were set beforehand: monoclinic and polar fluorites' static permittivity, 17% on 4 values (mark 25%); bulk yttria-stabilised zirconia's static permittivity, 21% on 4 values (mark 20%) and 44% on 1 change with doping, which misses; doped tetragonal and cubic films' static permittivity, 41% on 6 values (mark 25%), which misses; yttria-stabilised zirconia's optical permittivity, 9% on 1 value (mark 10%).", "For HfO2 and its alloys alone, the sizes were off by these amounts: static permittivity −31 to +145% (8 values).", "For ZrO2 and its alloys alone, the sizes were off by these amounts: static permittivity −11 to +27% (6 values); optical permittivity +9% (1 value).", "Laboratories differ by up to about half on these permittivities. Stiffnesses, piezoelectric constants, strained films and uncompensated vacancies weren't checked against measurements.", "Against denser k-meshes, in one or two doped cells, the semilocal permittivities, stiffnesses and e33 moved by 0.2% at most, and the shears' e by under 2%, but the one k-point splits tetragonal HfO2's two equal principal values by up to 6%.", "In 16 polar cells VASP, along our DFT code's patterns of shifts, differed on average by 2.9% in the ions' part of ε33, 3.7% in e33 and 0.6% in C33.", "In 3 doped hafnias, the standard deviation between two or three quasi-random arrangements was 0 to 2% in the monoclinic phase's mean static permittivity, 1 to 5% in the polar one's, 18 to 39% in the tetragonal one's and 7 to 43% in e33.", "In 5 doped zirconias, the standard deviation between two or three quasi-random arrangements was 0 to 1% in the monoclinic phase's mean static permittivity, 1 to 10% in the polar one's, 2 to 7% in the tetragonal one's and 3 to 32% in e33."], "doubts": ["Some of these results are doubtful; see the notes after them."], "phases": {"polar orthorhombic (Pca2₁)": {"mean_static_permittivity": {"r²SCAN+rVV10": 30.9, "r²SCAN": 32.9, "PBEsol": 32.0, "LDA": 28.4}, "static_permittivity_normal_to_the_film": {"r²SCAN+rVV10": 29.3, "r²SCAN": 33.2, "PBEsol": 30.4, "LDA": 28.1}, "static_permittivity_11_22_33": {"r²SCAN+rVV10": [23.9, 32.9, 35.8], "r²SCAN": [24.4, 35.7, 38.6], "PBEsol": [25.6, 34.9, 35.3], "LDA": [24.2, 31.0, 29.9]}, "mean_optical_permittivity": {"r²SCAN+rVV10": 5.27, "r²SCAN": 5.22, "PBEsol": 5.77, "LDA": 5.78}, "e33_C_per_m2": {"r²SCAN+rVV10": -2.9, "r²SCAN": -2.65, "PBEsol": -2.56, "LDA": -2.2}, "e31_C_per_m2": {"r²SCAN+rVV10": -4.31, "r²SCAN": -4.67, "PBEsol": -3.77, "LDA": -2.25}, "e32_C_per_m2": {"r²SCAN+rVV10": -3.33, "r²SCAN": -3.24, "PBEsol": -2.97, "LDA": -2.25}, "e15_C_per_m2": {"r²SCAN+rVV10": -0.56, "r²SCAN": -0.63, "PBEsol": -0.56, "LDA": -0.41}, "e24_C_per_m2": {"r²SCAN+rVV10": 0.65, "r²SCAN": 0.7, "PBEsol": 0.73, "LDA": 0.87}, "d33f_pm_per_V": {"r²SCAN+rVV10": -4.82, "r²SCAN": -6.93, "PBEsol": -4.08, "LDA": -2.34}, "C11_C22_C33_GPa": {"r²SCAN+rVV10": [247, 351, 345], "r²SCAN": [209, 352, 355], "PBEsol": [261, 345, 337], "LDA": [359, 382, 362]}, "C23_C13_C12_GPa": {"r²SCAN+rVV10": [95, 43, 78], "r²SCAN": [104, 41, 69], "PBEsol": [100, 56, 90], "LDA": [122, 102, 143]}, "C44_C55_C66_GPa": {"r²SCAN+rVV10": [80, 70, 114], "r²SCAN": [78, 57, 103], "PBEsol": [75, 68, 111], "LDA": [82, 84, 125]}, "gap_eV": {"r²SCAN+rVV10": 3.35, "r²SCAN": 3.38, "PBEsol": 2.95, "LDA": 2.97, "HSE06": 4.61}, "lattice_constants_A": {"r²SCAN+rVV10": [5.267, 5.008, 5.054], "r²SCAN": [5.303, 5.018, 5.07], "PBEsol": [5.247, 4.999, 5.041], "LDA": [5.19, 4.966, 4.996]}, "what_explains_them_in_r²SCAN+rVV10": {"angles_deg": [90.1, 89.9, 90.0], "volume_per_cation_site_A3": 33.33, "density_g_per_cm3": 5.87, "by_element": {"Ti": {"coordination": 5.8, "bond_A": 2.003, "bader_charge_e": 2.36, "mean_born_charge_e": 5.35, "shift_against_O_pm_per_MV_per_cm": 1.63, "shift_against_O_pm_per_percent_of_strain": -2.41}, "Zr": {"coordination": 6.7, "bond_A": 2.139, "bader_charge_e": 2.69, "mean_born_charge_e": 5.42, "shift_against_O_pm_per_MV_per_cm": 1.17, "shift_against_O_pm_per_percent_of_strain": -1.69}, "O": {"coordination": 3.3, "bond_A": 2.117, "bader_charge_e": -1.32, "mean_born_charge_e": -2.7}}, "mean_stress_in_the_plane_GPa": -0.3, "anions'_mean_polar_shift_A": 0.268, "effective_polar_frequency_per_cm": 280, "ions'_part_of_the_permittivity_33": {"linear": 30.6, "between fields of ±1 MV/cm": 30.6}, "with_the_ions_clamped": {"e33_C_per_m2": 0.67, "C33_GPa": 430}, "ions'_part_of_e33_C_per_m2": {"linear": -3.56, "between strains of ±0.5%": -3.54}}}, "tetragonal (P4₂/nmc)": {"orientation": "It has its fourfold axis at about 55° to the film's normal.", "mean_static_permittivity": {"r²SCAN+rVV10": 48.9, "r²SCAN": 54.8, "PBEsol": 53.6, "LDA": 49.1}, "static_permittivity_normal_to_the_film": {"r²SCAN+rVV10": 49.1, "r²SCAN": 57.8, "PBEsol": 54.3, "LDA": 46.8}, "static_permittivity's_principal_values": {"r²SCAN+rVV10": [19.2, 61.1, 66.4], "r²SCAN": [19.1, 66.3, 79.0], "PBEsol": [20.9, 64.0, 75.8], "LDA": [21.0, 60.2, 66.1]}, "mean_optical_permittivity": {"r²SCAN+rVV10": 5.21, "r²SCAN": 5.17, "PBEsol": 5.7, "LDA": 5.73}, "gap_eV": {"r²SCAN+rVV10": 3.58, "r²SCAN": 3.63, "PBEsol": 3.15, "LDA": 3.08, "HSE06": 4.86}, "lattice_constants_A": {"r²SCAN+rVV10": [5.257, 5.046, 5.059], "r²SCAN": [5.289, 5.054, 5.069], "PBEsol": [5.235, 5.038, 5.048], "LDA": [5.159, 5.004, 5.014]}, "share_of_Hf_and_Zr_with_eight_bonds_of_those_that_vacancies_allow": {"r²SCAN+rVV10": 0.79, "r²SCAN": 0.68, "PBEsol": 0.75, "LDA": 0.82}, "what_explains_them_in_r²SCAN+rVV10": {"angles_deg": [89.6, 90.0, 89.7], "volume_per_cation_site_A3": 33.54, "density_g_per_cm3": 5.831, "by_element": {"Ti": {"coordination": 4.7, "bond_A": 1.912, "bader_charge_e": 2.34, "mean_born_charge_e": 5.3, "shift_against_O_pm_per_MV_per_cm": 2.17}, "Zr": {"coordination": 6.4, "bond_A": 2.137, "bader_charge_e": 2.7, "mean_born_charge_e": 5.47, "shift_against_O_pm_per_MV_per_cm": 2.63}, "O": {"coordination": 3.0, "bond_A": 2.101, "bader_charge_e": -1.33, "mean_born_charge_e": -2.72}}, "mean_stress_in_the_plane_GPa": 0.3, "anions'_mean_tetragonal_shift_along_a_b_c_A": [0.33, 0.01, 0.04], "effective_polar_frequency_per_cm": 215, "ions'_part_of_the_permittivity_33": {"linear": 60.4, "between fields of ±1 MV/cm": 61.1}}}, "monoclinic (P2₁/c)": {"orientation": "It has its long axis (when stress-free) at about 55° to the film's normal, its twofold axis at about 55° to the film's normal and the normal within its acute angle.", "mean_static_permittivity": {"r²SCAN+rVV10": 30.6, "r²SCAN": 31.4, "PBEsol": 31.0, "LDA": 29.5}, "static_permittivity_normal_to_the_film": {"r²SCAN+rVV10": 27.9, "r²SCAN": 28.4, "PBEsol": 28.4, "LDA": 27.3}, "static_permittivity's_principal_values": {"r²SCAN+rVV10": [18.5, 31.1, 42.1], "r²SCAN": [18.9, 32.1, 43.1], "PBEsol": [19.6, 31.4, 41.9], "LDA": [18.8, 29.7, 40.2]}, "mean_optical_permittivity": {"r²SCAN+rVV10": 5.05, "r²SCAN": 5.02, "PBEsol": 5.5, "LDA": 5.51}, "gap_eV": {"r²SCAN+rVV10": 3.6, "r²SCAN": 3.56, "PBEsol": 3.17, "LDA": 3.22, "HSE06": 4.87}, "lattice_constants_A": {"r²SCAN+rVV10": [5.057, 5.154, 5.391], "r²SCAN": [5.072, 5.168, 5.414], "PBEsol": [5.05, 5.144, 5.381], "LDA": [5.008, 5.107, 5.323]}, "what_explains_them_in_r²SCAN+rVV10": {"angles_deg": [84.9, 88.5, 90.8], "volume_per_cation_site_A3": 34.97, "density_g_per_cm3": 5.594, "by_element": {"Ti": {"coordination": 5.3, "bond_A": 1.965, "bader_charge_e": 2.36, "mean_born_charge_e": 5.4, "shift_against_O_pm_per_MV_per_cm": 0.77}, "Zr": {"coordination": 6.2, "bond_A": 2.123, "bader_charge_e": 2.69, "mean_born_charge_e": 5.41, "shift_against_O_pm_per_MV_per_cm": 0.57}, "O": {"coordination": 3.1, "bond_A": 2.101, "bader_charge_e": -1.32, "mean_born_charge_e": -2.7}}, "mean_stress_in_the_plane_GPa": 2.3, "effective_polar_frequency_per_cm": 278, "ions'_part_of_the_permittivity_33": {"linear": 15.3, "between fields of ±1 MV/cm": 15.4}}}}, "r²SCAN+rVV10_structure_of_the_polar_phase": {"cell_A": [[10.533, -0.017, -0.003], [0.013, 10.017, -0.003], [0.013, -0.017, 10.108]], "fractional_positions": {"Ti": "0.9777 0.9969 0.9964; 0.7721 0.4934 0.7467; 0.4744 0.4986 0.4910; 0.5183 0.2581 0.2575", "Zr": "0.9837 0.9910 0.5013; 0.0149 0.7609 0.7543; 0.0155 0.7606 0.2477; 0.9822 0.4897 0.9969; 0.9874 0.4931 0.5016; 0.0139 0.2566 0.7489; 0.0135 0.2571 0.2506; 0.7633 0.9890 0.7511; 0.7646 0.9961 0.2467; 0.7371 0.7544 0.9981; 0.7364 0.7535 0.4979; 0.7641 0.4903 0.2536; 0.7307 0.2601 0.0040; 0.7347 0.2631 0.5054; 0.4893 0.9936 0.9973; 0.4872 0.9930 0.5010; 0.5132 0.7494 0.7467; 0.5164 0.7590 0.2489; 0.4842 0.4855 0.0077; 0.5183 0.2631 0.7515; 0.2660 0.9909 0.7530; 0.2660 0.9926 0.2466; 0.2351 0.7584 0.0018; 0.2344 0.7599 0.4992; 0.2672 0.4918 0.7492; 0.2641 0.4874 0.2508; 0.2349 0.2538 0.9985; 0.2389 0.2586 0.4988", "O": "0.8634 0.8549 0.8731; 0.8848 0.8542 0.6234; 0.8630 0.8567 0.3716; 0.8922 0.8631 0.1179; 0.9314 0.5886 0.8179; 0.8155 0.5876 0.5771; 0.9318 0.5930 0.3247; 0.8174 0.5897 0.0752; 0.8567 0.3602 0.8695; 0.8909 0.3587 0.6242; 0.8645 0.3565 0.3751; 0.8838 0.3526 0.1229; 0.9337 0.0879 0.8285; 0.8184 0.0934 0.5775; 0.9301 0.0920 0.3231; 0.8194 0.0881 0.0656; 0.6138 0.8817 0.8713; 0.6351 0.8858 0.6216; 0.6149 0.8975 0.3713; 0.6395 0.8905 0.1214; 0.6870 0.6426 0.8127; 0.5623 0.6443 0.5608; 0.6834 0.6603 0.3185; 0.5680 0.6564 0.0704; 0.6111 0.3880 0.8857; 0.6523 0.3908 0.6434; 0.6041 0.3943 0.3877; 0.6313 0.3918 0.1363; 0.6781 0.1500 0.8323; 0.5716 0.1575 0.5762; 0.6802 0.1678 0.3185; 0.5660 0.1578 0.0857; 0.3646 0.8537 0.8733; 0.3864 0.8538 0.6230; 0.3665 0.8623 0.3728; 0.3902 0.8570 0.1227; 0.4328 0.5880 0.8249; 0.3186 0.5898 0.5669; 0.4326 0.5909 0.3268; 0.3164 0.5872 0.0742; 0.3629 0.3541 0.8754; 0.3962 0.3652 0.6202; 0.3655 0.3595 0.3757; 0.3883 0.3465 0.1320; 0.4344 0.0905 0.8201; 0.3193 0.0909 0.5705; 0.4368 0.1067 0.3200; 0.3159 0.0851 0.0641; 0.1092 0.8988 0.8836; 0.1348 0.8948 0.6281; 0.1150 0.8951 0.3764; 0.1403 0.8881 0.1292; 0.1833 0.6610 0.8198; 0.0684 0.6606 0.5726; 0.1834 0.6588 0.3209; 0.0666 0.6553 0.0697; 0.1129 0.3922 0.8732; 0.1400 0.3923 0.6237; 0.1142 0.3929 0.3739; 0.1337 0.3857 0.1230; 0.1844 0.1608 0.8162; 0.0677 0.1592 0.5686; 0.1835 0.1603 0.3166; 0.0627 0.1429 0.0659"}}, "notes_on_the_results": {"doubts": ["In r²SCAN+rVV10, r²SCAN and PBEsol the tetragonal cell has distorted with the cell's own period, and only 68 to 79% of the Hf and Zr that could have eight bonds keep them. That can halve its permittivity.", "In every method the monoclinic cell lies 27 to 34% of the way from the pure phase to the polar phase or the tetragonal phase, so its permittivity can be far from an undistorted one's."]}, "run_times": ["one phase's search with PET-MAD, and its r²SCAN+rVV10 relaxations in our DFT code, 3 runs (96 atoms): 205 to 530 s each on 4 vCPUs (AMD EPYC).", "one phase's search with PET-MAD, and its r²SCAN+rVV10 relaxations in our DFT code, 3 runs (96 atoms): 199 to 430 s each on 8 vCPUs (AMD EPYC, Intel Xeon).", "one phase's r²SCAN+rVV10 relaxations in our DFT code as a clamped film, with starts and steps from PET-MAD, 3 runs (96 atoms): 235 to 471 s each on 8 vCPUs (AMD EPYC, Intel Xeon).", "r²SCAN+rVV10 relaxations and responses to fields and strains, for 3 phases, in our DFT code (96 atoms): 4,729 s on 16 vCPUs (Intel Xeon).", "the phases relaxed again in r²SCAN, in our DFT code, with steps from PET-MAD (96 atoms): 323 s on 8 vCPUs (Intel Xeon).", "r²SCAN relaxations and responses to fields and strains, for 3 phases, in our DFT code (96 atoms): 4,467 s on 16 vCPUs (Intel Xeon).", "the phases relaxed again in PBEsol, in our DFT code, with steps from PET-MAD (96 atoms): 135 s on 8 vCPUs (AMD EPYC).", "PBEsol relaxations and responses to fields and strains, for 3 phases, in our DFT code (96 atoms): 1,630 s on 16 vCPUs (Intel Xeon).", "the phases relaxed again in LDA, in our DFT code, with steps from PET-MAD (96 atoms): 282 s on 8 vCPUs (Intel Xeon).", "LDA relaxations and responses to fields and strains, for 3 phases, in our DFT code (96 atoms): 1,016 s on 16 vCPUs (AMD EPYC).", "HSE06 single points in our DFT code, with a search for lower electronic states (96 atoms): 24 s on one H100."]}